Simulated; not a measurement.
{"what": "Modifying a surface, as before an etch: added Br, on bare Ir(100)", "coverage": "1 Br atom in the cell, which is 0.9 per nm², or 1/16 for each (1×1) cell of the unreconstructed face", "series": "The coverage changes, through 1, 4, 8, 12 and 16 in the cell.", "method": "Plane-wave PAW DFT in our DFT code, with a smooth cutoff centred on 570 eV, a Γ-centred 3×3 mesh, a dipole correction, and Gaussian smearing of 0.2 eV, extrapolated to zero. Slabs and gases were relaxed in r²SCAN+rVV10. RPBE and rev-vdW-DF2 are single points on the r²SCAN+rVV10 structures and lattice, and of those only rev-vdW-DF2 has dispersion. The cell keeps the untreated lattice, so a modified layer can be strained. Energies have no zero-point, thermal or spin–orbit terms, and none is a barrier. Each slab's energy had a search for lower electronic states, spin-polarised ones included. Each gas is the lowest of a few shapes, in each functional's own lowest spin, which needn't be the measured ground state.", "starting_surface": "Ir₈₀, over 117.6 Å². The slab was cut from the bulk crystal, with 5 atomic layers. The lowest 2 are held at the bulk's places. It lacks any reconstruction that needs a larger cell or another number of atoms, which the real clean face can have.", "search": "Basin hopping with short anneals, on the learned potentials PET-MAD-XS and PET-MAD-S (1.6), which have no spin, tried 6,756 structures, with the added atoms on the surface, in its bonds and beneath it. The lowest structures with other added elements were also tried here, first on a learned potential. The structure shown was missed by this coverage's own search, and made from the lowest with another element in the added one's place. The surface's own atoms could move, but none was added or lost. A structure didn't count if a molecule had come off, if two like added atoms had bonded, if one lay among the held atoms, or if it stood over 6 Å above the starting top. DFT calculated 7 of them and relaxed 3, with PET-MAD-S choosing the optimiser's steps. DFT ranked them without spin, apart from the few that had a search for lower states. The lowest in this cell needn't be the real surface's form, nor one that it can reach.", "known_errors": "This kind's check against measurements passed for structures, and missed for energies and levels. In r²SCAN+rVV10, 25 bond lengths of adatoms on metals, Si and Ge were off by a mean 1.3% (0.03 Å), and the commonest site was right in all 30 layers, though for I on Ni(100) the lowest structure was a rebuilt one, and not the measured overlayer. It overbound H, O, Cl and I on metals by a mean 12% of the bond to the free atom (0.41 eV in 14 cases, against a mark of 8%), and by 28% in the four with a halogen. On those 14, rev-vdW-DF2 erred by 12% and RPBE by 5%. They take the lowest calculated coverage, which can be below the measured one. In r²SCAN+rVV10, eight changes of a work function, ionisation energy or electron affinity were off by a mean 38% (0.51 eV, against a mark of 25%), and 11 of 12 measured signs were right. The largest error was 87% (2.6 eV), for O on diamond, where the search found a rebuilt layer that the real surface needn't have. Against nine measured enthalpies of reactions among main-group gases, the bare electronic energies were off by a mean 2% (0.16 eV) in r²SCAN+rVV10, 8% in RPBE, 5% in rev-vdW-DF2 and 2% in HSE06. Against four of tungsten's fluorides, which also lack spin–orbit coupling, r²SCAN+rVV10 overbound by a mean 7% (0.9 eV). Removal energies haven't been checked against measurements, and aren't etch rates. They can jump by several eV between coverages, with how well the hole heals. Of about 1,600 whose remaining atoms another calculation also reached, a fifth were over 10% lower with the rest in its lowest known form. RPBE's removal energies can be far below the others'. In one test each on Si, TiN and HfO₂, relaxing the slabs in RPBE at its own volume raised them by 1, 5 and 19% (up to 0.65 eV), which closed under a fifth of that difference. A second search, twice as hard and from another seed, ended over 0.05 eV a cell above or below the first in 3 of 78 plain overlayers, and in 33 of 76 rebuilt layers. Those 33 differed by a median 3% of the mean reaction energy (0.04 eV), and four by over 10%. On the same structures and one k-point, VASP differed from our DFT code by a mean 0.7% in both 173 reaction energies (0.01 eV) and 100 removal energies (0.03 eV).", "lowest_structure_in_r²SCAN+rVV10": "The added atoms lie on the surface, and break none of its back bonds.", "reaction_energies_eV (negative is downhill)": [{"reaction": "1/2 Br₂(g) → Br(surface)", "mean_from_the_starting_surface": {"r²SCAN+rVV10": -2.35, "RPBE": -1.47, "rev-vdW-DF2": -2.03}, "methods_on_its_sign": "they agree"}, {"reaction": "Br(g) → Br(surface)", "mean_from_the_starting_surface": {"r²SCAN+rVV10": -3.52, "RPBE": -2.58, "rev-vdW-DF2": -3.27}, "methods_on_its_sign": "they agree"}, {"reaction": "HBr(g) → Br(surface) + 1/2 H₂(g)", "mean_from_the_starting_surface": {"r²SCAN+rVV10": -1.83, "RPBE": -0.99, "rev-vdW-DF2": -1.59}, "methods_on_its_sign": "they agree"}], "taking_off_an_atom": {"about": "The energy to take one atom of the surface into the gas, alone or with ligands from within 5 Å. PET-MAD-S ranked up to 12 unlike atoms that have enough within that reach, mostly with only their own and the nearest others, and DFT relaxed what the easiest of those left behind. That had no further search, so each value is an upper bound on its reaction's energy in this cell. A lone atom was taken from a modified site. Bonds and moves are net changes, since a like atom can drop into the hole. Only these products were tried.", "from_this_surface": [{"leaves_as": "Ir(g)", "its_unpaired_electrons_in_r²SCAN+rVV10": 3, "energy_eV": {"r²SCAN+rVV10": 7.92, "RPBE": 6.66, "rev-vdW-DF2": 8.03}, "methods_on_the_sign": "they agree", "bonds_cut": {"Ir–Ir": 8, "Ir–Br": 1}, "atoms_tried": 1, "largest_move_of_the_rest_Å": 0.11}], "from_the_starting_surface": [{"leaves_as": "Ir(g)", "its_unpaired_electrons_in_r²SCAN+rVV10": 3, "energy_eV": {"r²SCAN+rVV10": 8.32, "RPBE": 7.08, "rev-vdW-DF2": 8.44}, "methods_on_the_sign": "they agree", "bonds_cut": {"Ir–Ir": 8}, "atoms_tried": 1, "largest_move_of_the_rest_Å": 0.06}]}, "the_modified_layer": {"about": "All in r²SCAN+rVV10, as means over each group. For the surface's own atoms, two numbers are the values before and after the modification. Bonds are judged by distance. A back bond joins two of the starting surface's atoms, other than H and terminal groups, and counts as broken once it's 25% longer or another atom has gone into it. ICOHP (more negative for a stronger covalent bond, and not a bond energy) and the bond order ICOBI come from our DFT code's own, still provisional projection, and compare only between bonds of the same elements. Bader's charges are left out where their basins are in doubt. Löwdin's depend on the projection, and show only trends.", "added_atoms": [{"atoms": "1 Br, bonded to 4 Ir", "height_over_those_Å": 1.79, "Bader_charge_e": -0.22, "Löwdin_charge_e": -0.05, "Br–Ir": {"length_Å": 2.667, "ICOHP_eV": -1.41, "ICOBI": 0.22}}], "lowest_and_highest_added_atom_over_the_starting_top_Å": [1.81, 1.81], "mean_distance_to_the_nearest_like_added_atom_Å": {"Br": 10.84}, "the_surface's_atoms": [{"atoms": "4 Ir, bonded to 1 Br of the added atoms", "rise_Å": 0.03, "Bader_charge_e": [-0.06, -0.01], "change_of_Löwdin_charge_e": 0.03, "back_bonds_an_atom": {"before": 8.0, "kept": 8.0}, "kept_back_bonds": {"to": "Ir", "length_Å": [2.673, 2.696], "ICOHP_eV": [-1.62, -1.52], "ICOBI": [0.297, 0.275]}}], "broken_back_bonds_in_the_cell": 0}, "levels_eV": {"work_function_before_and_after": {"r²SCAN+rVV10": [5.73, 5.42], "RPBE": [5.4, 5.1], "rev-vdW-DF2": [5.8, 5.48]}, "its_change": {"r²SCAN+rVV10": -0.32, "RPBE": -0.3, "rev-vdW-DF2": -0.32}}, "other_structures": {"others_that_r²SCAN+rVV10_relaxed_to_within_0.01_to_0.2_eV_a_cell": 1, "some_with_other_sites_or_bonds (which needn't be the next lowest)": [{"r²SCAN+rVV10_energy_above_this_one_eV_a_cell": 0.06, "added_atoms": "1 Br bonded to 2 Ir. Broken bonds of the surface's own: 0."}, {"r²SCAN+rVV10_energy_above_this_one_eV_a_cell": 0.45, "added_atoms": "1 Br bonded to 2 Ir. Broken bonds of the surface's own: 8. New ones: 8."}]}, "structure": {"about": "Relaxed in r²SCAN+rVV10, in Cartesian Å, and without its 32 deepest atoms.", "cell": [[10.844, 0.0, 0.0], [0.0, 10.844, 0.0], [0.0, 0.0, 27.0]], "added": ["Br 5.42 5.42 11.40"], "others": ["Ir 4.02 6.82 9.61", "Ir 6.82 6.82 9.61", "Ir 6.82 4.02 9.61", "Ir 4.02 4.02 9.61", "Ir 9.49 9.49 9.58", "Ir 9.49 1.35 9.58", "Ir 1.35 1.35 9.58", "Ir 1.35 9.49 9.58", "Ir 9.51 6.78 9.58", "Ir 9.51 4.07 9.58", "Ir 6.78 1.33 9.58", "Ir 6.78 9.51 9.58", "Ir 4.07 9.51 9.58", "Ir 4.07 1.33 9.58", "Ir 1.33 6.78 9.58", "Ir 1.33 4.07 9.58", "Ir 5.42 5.42 7.79", "Ir 8.12 8.12 7.79", "Ir 8.12 2.72 7.79", "Ir 2.72 8.12 7.79", "Ir 2.72 2.72 7.79", "Ir 8.14 5.42 7.77", "Ir 5.42 8.14 7.77", "Ir 5.42 2.71 7.77", "Ir 2.71 5.42 7.77", "Ir 0.00 0.00 7.77", "Ir 8.14 0.00 7.77", "Ir 0.00 8.14 7.77", "Ir 0.00 2.70 7.77", "Ir 2.70 10.84 7.77", "Ir 5.42 0.00 7.76", "Ir 10.84 5.42 7.76", "Ir 4.07 4.07 5.83", "Ir 6.78 6.78 5.83", "Ir 4.07 6.78 5.83", "Ir 6.78 4.07 5.83", "Ir 6.78 9.49 5.83", "Ir 6.78 1.36 5.83", "Ir 1.36 4.07 5.83", "Ir 1.36 6.78 5.83", "Ir 4.07 9.49 5.83", "Ir 9.49 4.07 5.83", "Ir 9.49 6.78 5.83", "Ir 4.07 1.36 5.83", "Ir 9.49 1.35 5.83", "Ir 9.49 9.49 5.83", "Ir 1.35 1.35 5.83", "Ir 1.35 9.49 5.83"]}, "run_times": ["r²SCAN+rVV10 relaxation of the starting surface in our DFT code, with other functionals' single points (80 atoms): 6,289 s on 16 vCPUs (Intel Xeon).", "r²SCAN+rVV10 relaxations of a gas in our DFT code, with other functionals' single points, 5 runs (1 to 2 atoms): 29 to 1,211 s each on 8 vCPUs (AMD EPYC).", "relaxations with the treatment undone, on the learned potential PET-MAD-S (1.6): 22 s on 32 vCPUs (AMD EPYC 9755).", "r²SCAN+rVV10 relaxations of the surfaces that products leave behind, in our DFT code, with other functionals' single points, 2 runs (79 to 80 atoms): 1,375 to 2,496 s each on 32 vCPUs (Intel Xeon, Intel Xeon Platinum 8488C).", "basin hopping on the learned potentials PET-MAD-XS and PET-MAD-S (1.6), 2 runs (81 atoms): 931 to 1,149 s each on 16 vCPUs (AMD EPYC).", "r²SCAN+rVV10 relaxations of a coverage's candidates in our DFT code, with other functionals' single points, 2 runs (81 atoms): 2,802 to 6,208 s each on 32 vCPUs (Intel Xeon, Intel Xeon Platinum 8488C).", "relaxations with a learned potential, and not DFT (81 atoms): 1 s on one shared H100."]}